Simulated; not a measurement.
{"kind": "a ferroelectric domain wall's energy and its barrier to moving", "material": "ZrO₂", "phase": "the polar orthorhombic phase (Pca2₁), with its long axis a, its polar and spacer layers of oxygen stacked along b, and its polar axis c. Its non-polar parent is taken as the cubic fluorite", "condition": "on its own relaxed lattice", "wall": "180° wall on (100), with the tetragonal pattern reversed and the polar layers shifted by half a cell", "domains": "B is A under the operation (−a,−b,−c) about a cation's site of the cubic fluorite. The tetragonal pattern is the oxygen columns' alternating shift along a.", "route": "As the wall moves, each oxygen stays within its own tetrahedron of cations.", "method": "Plane-wave PAW DFT at 0 K, with no applied field and no zero-point energy, in our DFT code, whose builds are named with the runs below. The main method is r²SCAN+rVV10, on whose forces the structures were relaxed. The periodic cell has 120 sites and two walls, and is 53 Å long. Its first two vectors are the single domain's, and its third was free. The two domains were joined at a plane and relaxed. After a first, narrower search, the learned potential PET-MAD relaxed 240 shaken or shifted copies of one wall, in 3 rounds that each began from the lowest form so far. DFT relaxed 8 forms, that of the first search included, each with the second wall made an image of the first, and the wall's energy is half of the cell's excess. A form was barred if it changed the middle of a domain, moved the wall, left over 11.5 Å with no polar row or reversed the polarisation more than once. The step is a climbing elastic band of 16 images, on which one wall moves by 2.64 Å to its next like place, everywhere at once. PET-MAD relaxed 12 starting paths, and DFT 2 of them, with steps that the potential proposed. For those starts and steps, a rough term for long-range electric fields was added to the potential. r²SCAN and PBEsol each relaxed the main method's form again, on its own relaxed crystal's lattice, and its band too if that form lasted. The values in LDA and HSE06 are single points on the main method's structures, stretched to each one's own lattice, which tend to agree better than separate relaxations would. Our DFT code's energies are on a 4×4×1 k-mesh through Γ, where the relaxations had it shifted, at a cutoff of 540 eV (510 in HSE06). Its search for lower electronic states was on for each of those points, which were closed shells, without spin. A real wall moves far more easily, by small nuclei and with the help of heat.", "numerical_checks": "In a few early wurtzites and PbTiO₃, VASP's wall energies and barriers on the same structures lay within 3% of these. In 19 walls a search three times as wide changed no energy by over 0.1%, and lowered no barrier by over 3.4 mJ/m² (7%). In short cells of 17 wurtzites and PbTiO₃ the RPA's wall energies lay 3 to 14% over r²SCAN's, and its barriers within 9%. In AgI, CuI and CuBr its energies were 25 to 290% higher, and its barriers up to 41%. In nine fluorites its energies lay within 3%, but for the Pbca wall's, which were about 10 mJ/m² (35 to 71%) lower, and its barriers were up to 54% higher. In longer cells GaN's values moved by under 1%, and the energy and barrier of PbTiO₃'s 90° wall by 1.5 and 11%.", "series": ["Domain walls in ZrO₂, on its own relaxed lattice, changing the wall", "The 180° wall on (100), with the tetragonal pattern reversed and the polar layers shifted by half a cell, moving so that each oxygen stays within its own tetrahedron of cations, in crystals of the fluorite family on their own lattices, changing the crystal"], "lab_check": "No measured wall energy, barrier or binding energy was found for HfO₂ or ZrO₂, so these values are unchecked. Of the first twelve 180° walls calculated in Hf₀.₅Zr₀.₅O₂, the main method's lowest is the one that is locally Pbca, which is the one that has been imaged (PMC8814215). That is a weak test, since earlier calculations agree. A preprint's line scans find more La at two of HfO₂'s walls than in the domains (arXiv:2603.15041), and our mark, set beforehand, was that La paired with a vacancy binds by over 0.05 eV at more than half of the walls. It does so at four of the six that were calculated, one of them by only 0.07 eV, and the other two give no binding, since the vacancy hops. That too is weak, as it tests only a sign, and our rule for telling a hop was settled after those runs.", "doubts": ["Some of these results are doubtful; see the notes after them."], "wall_energy_mJ_per_m2": {"r²SCAN+rVV10": 689.0, "r²SCAN": 670.2, "PBEsol": 637.1, "LDA": 656.9, "HSE06": 659.3}, "barrier_to_one_step_mJ_per_m2": {"r²SCAN+rVV10": 301.2, "r²SCAN": 329.8, "PBEsol": 279.0, "LDA": 213.1, "HSE06": 322.2}, "agreement": "The methods agree on the sign of the wall's energy, and span 8% of the largest value. The methods agree on the sign of the barrier, and span 35% of the largest value.", "frame": "The wall lies in the xy plane, with the domain A above it and B below, and a step moves it upwards, so that B grows. From the non-polar parent, A's cations are shifted against its anions towards +x, and B's towards −x, and at a 90° wall both towards +z as well. A row is a line of atoms along x.", "in_r²SCAN+rVV10": {"single_domain": {"lattice_Å": {"a": 5.271, "b": 5.06, "c": 5.083}, "change_of_polarisation_as_the_wall_passes_by_Berry_phases_µC_per_cm2": 107.4}, "expansion_across_the_wall_pm": -12, "offset_of_A's_cation_lattice_from_B's_along_x_and_y_pm": [47, 0], "rows_across_the_wall": {"columns": "element, height above the wall (Å), shift along x (Å) from the middle of its four cations in the cubic parent", "rows": ["O -7.9 0.013", "O -7.9 0.563", "O -5.3 0.022", "O -5.3 0.540", "O -2.6 -0.071", "O -2.6 0.238", "O 0.0 0.579", "O 0.0 -0.579", "O 2.6 -0.238", "O 2.6 0.071", "O 5.3 -0.540", "O 5.3 -0.022", "O 7.9 -0.563", "O 7.9 -0.013"]}, "bonds_and_charges": {"about": "An ion's neighbours are the counter-ions within 1.27 times the mean of its three shortest bonds.", "in_a_domain": {"O": {"least_and_most_Bader_charge": [-1.35, -1.34]}, "Zr": {"ions_by_number_of_neighbours": {"7": 4}, "shortest_mean_longest_bond_Å": [2.035, 2.16, 2.254], "least_and_most_Bader_charge": [2.69, 2.69]}}, "within_2.9_Å_of_the_wall": {"O": {"least_and_most_Bader_charge": [-1.37, -1.32]}, "Zr": {"ions_by_number_of_neighbours": {"7": 4}, "shortest_mean_longest_bond_Å": [2.023, 2.157, 2.348], "least_and_most_Bader_charge": [2.68, 2.69]}}, "the_same_at_the_top_of_the_step": {"Zr": {"ions_by_number_of_neighbours": {"7": 2, "8": 4}, "shortest_mean_longest_bond_Å": [2.043, 2.194, 2.486], "least_and_most_Bader_charge": [2.68, 2.71]}, "O": {"least_and_most_Bader_charge": [-1.36, -1.34]}}}, "step": {"wall's_area_in_the_cell_Å2": 25.7, "images'_energies_meV": [0, 20, 78, 166, 247, 209, 115, 257, 404, 483, 216, 117, 211, 247, 157, 67, 17, 0], "share_of_the_step's_dipole_by_formal_charges": [0.0, 0.0, 0.0, 0.0, 0.0, 0.0, 0.03, 0.29, 0.41, 0.47, 0.68, 0.97, 0.98, 0.99, 0.99, 0.99, 1.0, 1.0], "furthest_move": "O, by 1.27 Å", "order": "The cell's 4 moving rows go one after another."}}, "in_r²SCAN": {"lattice_Å": {"a": 5.286, "b": 5.072, "c": 5.097}, "change_of_polarisation_as_the_wall_passes_by_Berry_phases_µC_per_cm2": 103.1}, "in_PBEsol": {"lattice_Å": {"a": 5.256, "b": 5.05, "c": 5.07}, "change_of_polarisation_as_the_wall_passes_by_Berry_phases_µC_per_cm2": 108.8}, "band_edges": {"about": "On the k-mesh, with the potentials lined up in the middles of the domains.", "r²SCAN+rVV10": {"gap_of_a_single_domain_eV": 4.397, "gap_of_the_cell_with_walls_eV": 4.122, "shifts_of_its_valence_and_conduction_edges_eV": [0.31, 0.04]}, "HSE06": {"gap_of_a_single_domain_eV": 5.521, "gap_of_the_cell_with_walls_eV": 5.234, "shifts_of_its_valence_and_conduction_edges_eV": [0.33, 0.04]}}, "structure_in_r²SCAN+rVV10": {"about": "The atoms within 5.5 Å of the plane where the domains were joined, in Å.", "cell": [[5.083, 0.0, 0.0], [0.0, 5.06, 0.0], [0.0, 0.0, 52.477]], "atoms": ["O 1.775 3.402 -4.636", "O 1.252 1.026 -5.292", "O 3.811 1.024 -5.146", "Zr -0.015 2.403 -4.039", "Zr 2.480 0.064 -3.731", "O 1.582 4.091 -2.133", "O 4.121 3.885 -2.884", "O 1.288 1.454 -2.642", "O 3.796 1.313 -2.639", "Zr 0.061 0.151 -1.326", "Zr 2.846 2.666 -1.370", "O 0.858 4.538 0.449", "O 3.487 4.395 -0.274", "O 2.016 1.865 0.292", "O 4.645 2.008 -0.431", "Zr 0.360 2.681 1.345", "Zr 2.658 0.136 1.389", "O 1.707 3.843 2.658", "O 4.215 3.984 2.661", "O 1.383 1.355 2.903", "O 3.921 1.561 2.151", "Zr 0.436 -0.127 4.058", "Zr 3.023 2.594 3.749", "O 1.693 3.554 5.165", "O 4.252 3.556 5.311", "O 3.729 0.872 4.655"]}, "notes_on_the_results": {"doubts": ["In r²SCAN+rVV10, 6 of the forms relaxed into a barred structure that lies lower, so this wall is only metastable."]}, "run_times": ["r²SCAN+rVV10 relaxation of the unit cell in our DFT code, with starts or steps proposed by the learned potential PET-MAD, and its Berry phases (12 atoms): 42 s on 8 vCPUs (AMD EPYC).", "r²SCAN+rVV10 relaxations and elastic bands of a clean wall in our DFT code, with starts or steps proposed by the learned potential PET-MAD and a rough term for long-range fields (120 atoms): 4,917 s on 16 vCPUs (Intel Xeon).", "search for a wall's forms by the learned potential PET-MAD, with a rough term for long-range fields, 3 runs (120 atoms): 442 to 895 s each on 16 vCPUs (Intel Xeon).", "r²SCAN+rVV10 relaxation of a clean wall in our DFT code, with starts or steps proposed by the learned potential PET-MAD, 9 runs (120 atoms): 93 to 726 s each on 16 vCPUs (AMD EPYC, Intel Xeon).", "search for a wall's paths by the learned potential PET-MAD, with a rough term for long-range fields (120 atoms): 1,535 s on 16 vCPUs (Intel Xeon).", "r²SCAN+rVV10 elastic band of a clean wall in our DFT code, with starts or steps proposed by the learned potential PET-MAD and a rough term for long-range fields, 3 runs (120 atoms): 858 to 2,985 s each on 16 vCPUs (AMD EPYC).", "r²SCAN+rVV10 single points in our DFT code, with a search for lower electronic states (120 atoms): 479 s on 16 vCPUs (AMD EPYC).", "LDA relaxation of the unit cell in our DFT code, with starts or steps proposed by the learned potential PET-MAD, and its Berry phases (12 atoms): 42 s on 8 vCPUs (AMD EPYC).", "LDA single points in our DFT code, with a search for lower electronic states (120 atoms): 109 s on 16 vCPUs (AMD EPYC).", "HSE06 relaxation of the unit cell in our DFT code, with starts or steps proposed by the learned potential PET-MAD (12 atoms): 51 s on 8 vCPUs (AMD EPYC).", "HSE06 single points in our DFT code, with a search for lower electronic states (120 atoms): 93 s on one H100.", "r²SCAN relaxation of the unit cell in our DFT code, with starts or steps proposed by the learned potential PET-MAD, and its Berry phases (12 atoms): 49 s on 8 vCPUs (AMD EPYC).", "r²SCAN relaxations and elastic bands of a clean wall in our DFT code, with starts or steps proposed by the learned potential PET-MAD and a rough term for long-range fields (120 atoms): 3,380 s on 16 vCPUs (AMD EPYC).", "r²SCAN relaxation of a clean wall in our DFT code, with starts or steps proposed by the learned potential PET-MAD, 2 runs (120 atoms): 97 to 114 s each on 16 vCPUs (AMD EPYC).", "r²SCAN elastic band of a clean wall in our DFT code, with starts or steps proposed by the learned potential PET-MAD and a rough term for long-range fields (120 atoms): 2,131 s on 16 vCPUs (Intel Xeon 6975P-C).", "r²SCAN single points in our DFT code, with a search for lower electronic states (120 atoms): 401 s on 16 vCPUs (AMD EPYC).", "PBEsol relaxation of the unit cell in our DFT code, with starts or steps proposed by the learned potential PET-MAD, and its Berry phases (12 atoms): 51 s on 8 vCPUs (AMD EPYC).", "PBEsol relaxations and elastic bands of a clean wall in our DFT code, with starts or steps proposed by the learned potential PET-MAD and a rough term for long-range fields (120 atoms): 2,910 s on 16 vCPUs (AMD EPYC).", "PBEsol relaxation of a clean wall in our DFT code, with starts or steps proposed by the learned potential PET-MAD, 2 runs (120 atoms): 83 to 155 s each on 16 vCPUs (AMD EPYC).", "PBEsol elastic band of a clean wall in our DFT code, with starts or steps proposed by the learned potential PET-MAD and a rough term for long-range fields (120 atoms): 1,593 s on 16 vCPUs (Intel Xeon 6975P-C).", "PBEsol single points in our DFT code, with a search for lower electronic states (120 atoms): 134 s on 16 vCPUs (AMD EPYC)."]}